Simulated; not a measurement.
{"formula": "AgSbS2", "space_group": "C2/c", "property": "lattice thermal conductivity", "of": {"temperature_K": 600}, "method": {"name": "the phonons' Boltzmann equation with three-phonon, four-phonon and isotope scattering, and wave-like tunnelling between branches, on forces from r²SCAN", "program": "The DFT code, phono3py 4.13 and FourPhonon 1.3, with our own scripts for the force constants", "known_error": "In our tests near 300 K, some in PBEsol, crystals that were too anharmonic for this method or had imaginary modes came out at 0.3 to 4 times the measured value."}, "notes": ["An element's sites are numbered in the order in which the structure lists them.", "Wavevectors q are in the reciprocal axes of the conventional cell.", "The values leave out spin–orbit coupling.", "The remaining notes are on the crystal's structure and ground state.", "r²SCAN puts Cu's and Ag's filled d levels too high, so such a compound's gap is typically 0.6 to 1.1 eV too narrow, and can close."], "caution": "Some of these results are doubtful; see the notes after them.", "structure": {"cell": {"a": 12.796, "b": 4.627, "c": 13.274, "beta": 98.65}, "sites": [["Ag", "4a", 0, 0, 0], ["Ag", "4e", 0, 0.4918, 0.25], ["Sb", "8f", 0.2451, 0.0244, 0.8722], ["S", "8f", 0.1087, 0.3075, 0.4142], ["S", "8f", 0.1439, 0.1522, 0.699]], "relaxed_in": "r²SCAN", "starting_structure": "a measured one from the Crystallography Open Database"}, "values": {"conductivity_W_per_m_K": null}, "ground_state": {"method": "r²SCAN", "program": "dft", "energy_above_hull_meV_per_atom": 0, "magnetic_order": "none"}, "notes_on_the_results": {"notes": ["The conductivity isn't settled, since in displacements as large as thermal motion's at 600 K the cubic forces are 31.4% of the harmonic ones, and we trust force constants of the lattice at rest only up to 30%. The fitted force constants give no imaginary phonon.", "Its phonons' widths are on average 10.0% of their frequencies, where we trust this perturbation theory only up to 8%. Without four-phonon scattering, whose calculated rates are unsure once they are so high, the mean width would be 5.0%. The solution itself came to 0.44 W/(m K), as a mean over directions. That and the figures below may be far off, and count as no values. In our tests, crystals that were too anharmonic mostly came out at 0.4 to 0.9 times their measured conductivities, but CuI at 4 times. The force constants were fitted to the forces in 86 randomly displaced supercells, with Born charges found by perturbation theory with r²SCAN.", "By direction, the solution came to 0.51 W/(m K) along a, 0.35 along b and 0.51 along c, and its principal values are 0.34, 0.35 and 0.63. The lowest lies 41° from the normal to b and c.", "The heat capacity is 1.68 MJ/(m³ K). In displacements as large as classical thermal motion's, the cubic forces are 31% of the harmonic ones. The strongest bonds set that figure, which says little of a loosely held atom. Over all the modes, most of which carry little heat, the phonons' widths are on average 10.0% of their frequencies, and would be 5.0% without four-phonon scattering. Four-phonon collisions make 30% of the scattering of those that carry the heat.", "Half of the heat is carried by phonons below 21 cm⁻¹, and nine tenths below 86, in a spectrum that reaches 333 and whose widest gap runs from 121 to 164. Half is carried by free paths of over 9.7 nm, in modes that hold 0.45% of the heat capacity. Half is carried by phonons that are faster than 1.3 km/s, and half by those that live longer than 5.6 ps. These medians follow whichever modes still carry the heat, so more scattering can raise them.", "By frequency, in steps of 20 cm⁻¹ from zero, the shares of the heat are 48, 29, 7, 5, 3, 2, 0, 0, 1 and 1%, with 5% above 200. By branch, counted from the lowest at each wavevector, the first 6 carry 22, 27, 18, 4, 4 and 2%, and the other 42 together 22%.", "These are the 8 modes with the largest shares of the heat on this mesh of 550 wavevectors, each with its number of equivalent wavevectors, its frequency, speed and lifetime, and their joint share: branch 3 at q = (1/5, 0, 0), ×2, 16 cm⁻¹, 3.1 km/s, 16 ps, 4.0%; branch 2 at q = (1/5, 0, 0), ×2, 9 cm⁻¹, 1.7 km/s, 39 ps, 2.9%; branch 3 at q = (0, 1/11, 0), ×2, 15 cm⁻¹, 2.2 km/s, 17 ps, 2.8%; branch 3 at q = (0, 0, 1/5), ×2, 16 cm⁻¹, 3.0 km/s, 12 ps, 2.8%; branch 2 at q = (0, 1/11, 1/5), ×4, 13 cm⁻¹, 1.6 km/s, 17 ps, 2.3%; branch 3 at q = (1/5, 1/11, 0), ×4, 24 cm⁻¹, 2.7 km/s, 5.7 ps, 2.2%; branch 2 at q = (0, 1/11, 0), ×2, 11 cm⁻¹, 1.6 km/s, 21 ps, 2.0%; branch 1 at q = (0, 0, 1/5), ×2, 8 cm⁻¹, 1.5 km/s, 33 ps, 1.8%. The modes nearest Γ also stand for the longer waves that the mesh misses, so their shares, and those of the lowest frequencies, depend on the mesh. The four-phonon rates are sampled at random, so the lifetime and share of a mode that is scattered mostly that way can be far off.", "It would be 32% higher without four-phonon scattering, the same with one isotope of each element, and the same by relaxation times. Tunnelling between modes gives 45% of it, or 0.20 W/(m K), which is left out of the shares of the heat above. Our own correction for the longest sound waves, which phono3py's mesh samples poorly, gives 9% of the conductivity. In grains of 100 nm, whose walls scatter every phonon, it is 0.41 W/(m K), or 93% as much. Of the heat in those grains, tunnelling aside, half is carried below 23 cm⁻¹ and nine tenths below 98, and the lowest three branches carry 63%. With the bulk crystal's tunnelling, the conductivity within such a grain is 0.46 W/(m K) along a, 0.33 along b and 0.47 along c. Tunnelling isn't calculated again for the mean values without four-phonon scattering, with one isotope of each element and in grains, but is held at 0.20 W/(m K).", "By the fitted force constants, the lowest optical mode at Γ is 29 cm⁻¹, moving the atoms mostly along b, with 56% of its kinetic energy on Ag (56% on Ag2), 29% on Sb and 15% on S (10% on S2); and the lowest mode of the waves that double the cell, at q = (0, 0, 1/2), is 16 cm⁻¹, with 41% of its kinetic energy on Sb, 35% on Ag (20% on Ag2 and 16% on Ag1) and 23% on S (12% on S2 and 11% on S1). Under 40 cm⁻¹ the fit can be off by tens of cm⁻¹, and can hide a weak instability.", "At 600 K its phonons are strongly damped. Heat then also shifts their frequencies, which is left out, and can change the value by a third or more.", "A separate calculation of its harmonic spectrum, by frozen waves, found no imaginary mode at its own wavevectors.", "The remaining notes are on the crystal's structure and ground state.", "Learned potentials relaxed some other structures of this formula and put them higher, and DFT didn't calculate them, so one may still be lower."]}, "run_times": {"this_property": ["Drawing of randomly displaced supercells: 2 s on 4 vCPUs (Intel Xeon).", "r²SCAN single point, 88 runs: from 13 s (48 atoms, 2×2×2 k-mesh) to 51 s (80 atoms, 8 k-points) on 16 vCPUs (AMD EPYC), summing to 36 min.", "r²SCAN single point, 2 runs (48 atoms, 4 k-points): 15 to 20 s each on 4 vCPUs (AMD EPYC).", "r²SCAN DFPT permittivity and Born charges with their ground state (16 atoms, 40 k-points, further k-points of its own for the field's response): 42 s on 16 vCPUs (AMD EPYC).", "phono3py and FourPhonon, phonon Boltzmann transport with three-phonon scattering and randomly sampled four-phonon processes, after a fit of force constants to given forces (16 atoms, 550 three-phonon q-points): 5.7 min on 16 vCPUs (Intel Xeon).", "Together these used 11 vCPU-hours."]}}